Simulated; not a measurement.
{"formula": "SiO2", "space_group": "Cmc2_1", "property": "spontaneous polarisation and its reversal", "method": {"name": "r²SCAN, by the Berry phase along a path from a relaxed non-polar structure, at 0 K", "program": "The DFT code, with our own scripts for that structure, the path, the branch and the barrier", "known_error": "In our tests on 22 ferroelectric phases, the polarisation at 0 K was typically 28% from the one measured at finite temperature and usually too high, by half or more in all five with barriers under 5 meV per atom. At worst it was 6.6 times the measured one in SrBi₂Ta₂O₉ and 3.5 times in Sn₂P₂S₆, or 1.9 and 2.3 times other published values, which we took up only after seeing those misses. No measurement tests the barrier or the field."}, "notes": ["The reference was relaxed with its symmetry held, and is given with its own axes, origin and order of sites.", "The reference is the top of the path. Another route could be easier.", "The remaining notes are on the crystal's structure and ground state.", "The gap in r²SCAN is typically 20 to 30% too narrow, by our tests."], "caution": "Some of these results are doubtful; see the notes after them.", "values": {"spontaneous_polarisation_μC_per_cm2": 0, "switching_barrier_upper_bound_meV_per_atom": 6.7, "polar_well_depth_upper_bound_meV_per_atom": 6.7, "ideal_switching_field_upper_bound_MV_per_cm": null, "reference_band_gap_eV": 6.17, "reference_energy_above_the_crystal_meV_per_atom": 6.7, "reference_structure": {"space_group": "Cmcm", "cell": {"a": 14.037, "b": 17.79, "c": 5.235}, "sites": [["Si", "4c", 0, 0.1223, 0.25], ["Si", "4c", 0, 0.773, 0.25], ["Si", "8g", 0.2043, 0.0483, 0.25], ["Si", "8g", 0.2063, 0.7108, 0.25], ["O", "8d", 0.25, 0.25, 0], ["O", "8e", 0.2293, 0, 0], ["O", "8f", 0, 0.1745, 0.5002], ["O", "8g", 0.0925, 0.0691, 0.25], ["O", "8g", 0.0923, 0.7196, 0.25], ["O", "8g", 0.2312, 0.6229, 0.25]]}}, "structure": {"cell": {"a": 14.031, "b": 17.374, "c": 5.054}, "sites": [["Si", "4a", 0, 0.1218, 0], ["Si", "4a", 0, 0.2262, 0.5], ["Si", "8b", 0.2043, 0.0487, 0.0664], ["Si", "8b", 0.2061, 0.2887, 0.5673], ["O", "4a", 0, 0.1535, 0.6996], ["O", "4a", 0, 0.1945, 0.1996], ["O", "8b", 0.0925, 0.279, 0.5477], ["O", "8b", 0.0924, 0.0692, 0.0478], ["O", "8b", 0.2288, 0.0193, 0.3607], ["O", "8b", 0.2322, 0.3767, 0.4992], ["O", "8b", 0.2414, 0.2688, 0.8633]], "relaxed_in": "r²SCAN", "starting_structure": "a calculated one from the Materials Project"}, "ground_state": {"method": "r²SCAN", "program": "dft", "energy_above_hull_meV_per_atom": 13, "magnetic_order": "none"}, "notes_on_the_results": {"notes": ["The polarisation is under 0.3 μC/cm², which the calculation doesn't resolve, and is given as 0. The polarisation is the change from the reference, a non-polar structure halfway to the reversed crystal, on the one branch that the Berry phase follows over 8 points of a path from there to the crystal, which are interpolated and not relaxed. It is the charge that this route carries, and one that moves other atoms, or turns whole molecules, can give another size or the opposite sign.", "No switching field is given, since that needs a clear barrier, and a polarisation that is sizeable and grows steadily all along the path.", "The path has a gap at every point that was calculated.", "Another reference, in space group Cmcm, lies 237 meV per atom above the crystal. Its unrelaxed path's barrier is 237 meV per atom. By that route the polarisation would be 26.3 μC/cm² along −c, since other atoms end in other places, and so more or less charge is carried across the crystal.", "Another reference, in space group Cmcm, lies 426 meV per atom above the crystal. Its unrelaxed path's barrier is 426 meV per atom. By that route the polarisation would be 52.6 μC/cm² along +c, since other atoms end in other places, and so more or less charge is carried across the crystal.", "The search went on to far references, which take a large shear, or a shift of over 1.2 Å for some atom or 0.56 Å as a root mean square. Their paths' values are printed only for comparison, since a real crystal may well not switch by so long a route.", "A far one, in space group P2_12_12, lies 522 meV per atom above the crystal. Its unrelaxed path's barrier is 1354 meV per atom, and it carries 26.3 μC/cm².", "The remaining notes are on the crystal's structure and ground state.", "The crystal lies 13 meV per atom above another structure of this formula, a measured one (COD 9005017) in space group P3_221."]}, "run_times": {"this_property": ["r²SCAN relaxation, 6 runs (36 atoms): from 11 s (16 k-points, 2 steps) to 45 s (16 k-points, 18 steps) on 16 vCPUs (AMD EPYC), summing to 2.0 min.", "r²SCAN single point, 4 runs (36 atoms): from 11 s to 17 s (both of those: 72 k-points) on 16 vCPUs (AMD EPYC), summing to 55 s.", "r²SCAN single point with band energies, 6 runs (36 atoms): from 12 s (16 k-points, bands at 15 k-points) to 29 s (24 k-points, bands at 46 k-points) on 16 vCPUs (AMD EPYC), summing to 2.0 min.", "r²SCAN single point with band energies, 2 runs (36 atoms, bands at 4 k-points): 17 s (16 k-points) and 26 s (24 k-points) on 4 vCPUs (AMD EPYC).", "r²SCAN single point with Berry-phase polarisation, 39 runs (36 atoms): from 52 s (45 k-points) to 94 s (54 k-points) on 16 vCPUs (AMD EPYC), summing to 45 min.", "r²SCAN single point with Berry-phase polarisation (36 atoms, 45 k-points): 2.1 min on 4 vCPUs (AMD EPYC).", "Together these used 14 vCPU-hours."]}}